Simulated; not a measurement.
{"formula": "V3W13", "space_group": "Amm2", "property": "relaxed structure and formation energy", "method": {"name": "r²SCAN", "program": "dft", "known_error": "On alloys and other crystals with few anions or none in our tests, it missed measured formation enthalpies by 0.05 eV per atom and volumes by 1.5% on average. Its competing phases and elements may have used any of our builds. Put on one zero, their energies agreed within 0.13 meV per atom in nine of ten, but about one magnetic run in fifty ended in another state."}, "notes": ["A learned potential took the relaxation's first steps, and DFT finished it. No distortion of lower symmetry was looked for, except any that an order of spins or orbitals brings, so the crystal may be unstable against one.", "The values with spin–orbit coupling rest on a further run, with no atom moved. All the others leave it out.", "The hull is built from a list of measured and predicted phases of these elements, in the same method. Most of those were relaxed by a learned potential and then loosely by DFT, which in a few left the potential's cell as it was.", "In our tests the cohesive energies of 22 transition metals missed by 0.4 eV per atom on average, and a compound carries its elements' errors in proportion.", "The states at the Fermi level are averaged over about 0.1 eV.", "A label such as V1 counts that element's sites, in the structure's order.", "The formation energy is relative to bcc V and bcc W.", "Our list of phases has no other structure of this formula, so none was compared."], "structure": {"cell": {"a": 6.273, "b": 8.849, "c": 8.879}, "sites": [["V", "2a", 0, 0, 0], ["V", "4c", 0.2492, 0, 0.2481], ["W", "2a", 0, 0, 0.496], ["W", "2b", 0.5, 0, 0.0015], ["W", "2b", 0.5, 0, 0.497], ["W", "4c", 0.2488, 0, 0.7497], ["W", "4d", 0, 0.2469, 0.2486], ["W", "4e", 0.5, 0.2469, 0.249], ["W", "8f", 0.2486, 0.2484, 0.9988]], "relaxed_in": "r²SCAN", "before_relaxation": {"source": "a calculated one from the Alexandria database", "space_group": "Amm2", "cell": {"a": 6.314, "b": 8.905, "c": 8.927}, "sites": [["V", "2a", 0, 0, 0], ["V", "4c", 0.2492, 0, 0.2478], ["W", "2a", 0, 0, 0.4957], ["W", "2b", 0.5, 0, 0.0014], ["W", "2b", 0.5, 0, 0.4966], ["W", "4c", 0.2488, 0, 0.7496], ["W", "4d", 0, 0.2469, 0.2484], ["W", "4e", 0.5, 0.2468, 0.2487], ["W", "8f", 0.2485, 0.2484, 0.9985]]}}, "values": {"formation_energy_eV_per_atom": -0.068, "energy_above_hull_meV_per_atom": 8, "cohesive_energy_eV_per_atom": 7.42, "band_gap_eV": 0.0, "states_at_fermi_level_per_eV_per_atom": 0.36, "unenhanced_sommerfeld_coefficient_mJ_per_K2_per_mol_of_atoms": 0.86, "density_g_per_cm3": 17.13, "volume_Å3_per_atom": 15.4, "magnetic_order": "none", "formation_energy_with_spin_orbit_eV_per_atom": -0.061, "band_gap_with_spin_orbit_eV": 0.0, "states_at_fermi_level_with_spin_orbit_per_eV_per_atom": 0.37, "dimensions_of_bonding": 3, "is_polar": true, "nearest_neighbours_Å": {"V–W": 2.69}, "neighbours": {"V1": "12 W (6 at 2.69 to 2.72 and 6 at 3.11 to 3.16 Å) and 2 V at 2.70 Å", "V2": "11 W (7 at 2.69 to 2.71 and 4 at 3.12 to 3.15 Å) and 3 V (1 at 2.70, 1 at 3.13 and 1 at 3.15 Å)", "W1, W3 and W6": "2 V at 2.69 to 2.71 Å and 12 W (6 at 2.72 to 2.74 and 6 at 3.10 to 3.17 Å)", "W2 and W5": "4 V (2 at 2.69 to 2.70 and 2 at 3.11 to 3.16 Å) and 10 W (6 at 2.71 to 2.74 and 4 at 3.10 to 3.17 Å)", "W4": "1 V at 2.72 Å and 13 W (7 at 2.73 to 2.74 and 6 at 3.12 to 3.15 Å)", "W7": "3 V (1 at 2.69, 1 at 3.12 and 1 at 3.15 Å) and 11 W (7 at 2.71 to 2.73 and 4 at 3.12 to 3.15 Å)"}, "lowest_mixture_of_other_formulas": [{"formula": "V2W7", "space_group": "P-3m1", "share_of_atoms": 0.643, "formation_energy_eV_per_atom": -0.087, "structure_is_by_analogy": true}, {"formula": "VW7", "space_group": "P4/mmm", "share_of_atoms": 0.357, "formation_energy_eV_per_atom": -0.056, "structure_is_from": "OQMD"}], "energy_above_that_mixture_meV_per_atom": 8}, "notes_on_the_results": {"notes": ["The relaxed crystal is itself among the listed phases, one from Alexandria.", "No lower state came from starting with parallel or opposed spins."]}, "run_times": {"relaxation_and_ground_state": ["The learned potential PET-OMat, first guess at the structure, which DFT may not use (16 atoms): 9 s on 4 vCPUs (Intel Xeon).", "r²SCAN single point, 2 runs (16 atoms): 24 s (128 k-points, light settings) and 36 s (36 k-points, spin-polarised) on 4 vCPUs (AMD EPYC).", "r²SCAN single point, 9 runs: from 16 s (16 atoms, 128 k-points, spin-polarised, light settings) to 84 s (32 atoms, 64 k-points, spin-polarised, light settings) on 16 vCPUs, summing to 4.9 min.", "r²SCAN relaxation, 2 runs (16 atoms, 4 steps): 13 s (144 k-points) and 30 s (360 k-points) on 16 vCPUs (AMD EPYC).", "r²SCAN single point with band energies (16 atoms, 200 k-points, bands at 154 k-points): 36 s on 16 vCPUs (AMD EPYC).", "r²SCAN single point with density of states (16 atoms, 108 k-points, 864-point k-mesh for the density of states): 20 s on 16 vCPUs (AMD EPYC).", "r²SCAN+SOC single point with density of states (16 atoms, 108 k-points, 864-point k-mesh for the density of states): 68 s on 16 vCPUs (AMD EPYC).", "Together these used 2.1 vCPU-hours."]}}